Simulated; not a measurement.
{"formula": "Ca3In2Ge3", "space_group": "Cmcm", "property": "optical response and colour of a metal", "method": {"name": "r²SCAN", "program": "dft", "known_error": "In our tests on 21 metals, its reflectance near 633 nm missed the measured one by 4 percentage points in the median, but by 19 to 28 in copper, TiN and AuAl₂, and in an earlier test by 38 in VN."}, "notes": ["The spectrum is that of independent particles, without local fields or spin–orbit coupling. The free electrons' damping isn't calculated, but taken as 0.1 eV. The transitions between bands are smeared by 0.1 eV, and their lifetimes, which would smooth peaks and dips, are left out.", "A reflectance is a flat surface's at normal incidence, and the colour is that of its mirror reflection in daylight. They and ε are means over polarisations. The film is free-standing and has that mean ε, and the sunlight is AM1.5G. The sphere is far smaller than the wavelength, and a value for a range is a mean over photon energy.", "The lowest plasmon is taken as the first energy at which ε₁ rises through zero with an ε₂ under 2, or under 5 if that zero is sharp. The strongest peak of energy loss can lie far higher. Over 8 eV ε₁ often grazes zero, so the plasmon can be many eV wide, and another zero could have counted. Its energy hasn't been tested against measurement."], "structure": {"cell": {"a": 4.431, "b": 11.889, "c": 15.048}, "sites": [["Ca", "4c", 0, 0.1647, 0.25], ["Ca", "8f", 0, 0.4429, 0.1156], ["In", "8f", 0, 0.2571, 0.5952], ["Ge", "4c", 0, 0.8768, 0.25], ["Ge", "8f", 0, 0.1129, 0.0508]], "relaxed_in": "r²SCAN", "starting_structure": "a guess, made by putting other elements into a known structure and scaling its cell"}, "values": {"unscreened_plasma_energy_of_free_electrons_eV": 1.97, "least_unscreened_plasma_energy_over_polarisations_eV": 1.68, "polarisation_of_plasmon_and_onset": "along b", "lowest_plasmon_eV": 12.9, "interband_onset_eV": null, "reflectance_percent": {"450 nm": 56, "550 nm": 57, "633 nm": 53, "650 nm": 52}, "permittivity_at_633_nm": {"ε1": 13, "ε2": 25}, "interband_ε2": {"0.5 eV": 35, "0.75 eV": 33, "1 eV": 21, "1.25 eV": 20, "1.5 eV": 19, "2 eV": 25, "3 eV": 16, "5 eV": 5.8}, "colour_CIELAB": {"L*": 80, "a*": -3, "b*": -1, "C*": 3}, "sunlight_absorbed_by_an_opaque_piece_percent": 47, "daylight_through_a_10_nm_film_percent": 16, "width_of_hyperbolic_range_eV": 0.0, "absorption_of_a_small_sphere_in_water_um2_per_um3": {"400 to 700 nm": 11, "700 to 1350 nm": 4.3}, "mean_interband_ε2_from_800_to_2500_nm": 25}, "ground_state": {"method": "r²SCAN", "program": "dft", "energy_above_hull_meV_per_atom": 92, "magnetic_order": "none"}, "notes_on_the_results": {"notes": ["The free electrons' plasma energy is 1.97 eV (1.7 along a, 2.2 along b and 2.0 along c). The plasmon is given for light polarised along b, where the crystal conducts best. That polarisation's ε₁ first rises through zero at 0.35 eV, but with an ε₂ of 42 that is too damped to count as a plasmon. The lowest zero that is sharp, or has little loss, is the plasmon at 12.90 eV.", "Up to 8 eV, the mean ε₂ of the transitions between bands has a local peak of 27 at 2.2 eV. For light polarised along b, the ε₂ of the transitions between bands is already over 1 at 0.3 eV, the lowest energy that is looked at, so no onset is given. A clear window, in which it stays under 1 just above the plasmon, is looked for only where the plasmon lies under 5 eV.", "At 633 nm, depending on the polarisation, it reflects 47% along a, 56% along b and 55% along c, a contrast of 9 points.", "The absorption of a small sphere of it in water has no strong, clear peak between 0.5 and 5 eV, but rises to 89 μm² per μm³ by 5 eV. The sphere's plasmon needs ε₁ near −3.5 and a small ε₂.", "From 2.12 eV to 2.92 eV, ε₁ is negative for one polarisation and positive for another, and that is the widest of several such stretches. But to count as hyperbolic it has to be larger in size than ε₂ in both, and no such range is 0.05 eV wide. Within that stretch it comes nearest at 2.48 eV, where ε is 8.7 + 27i along a, −9.3 + 29i along b and −4.0 + 18i along c."]}, "run_times": {"this_property": ["r²SCAN single point with independent-particle optics (16 atoms, 160 k-points, 40-point k-mesh for the optics, 240 bands, k·p interpolation between the k-points): 1.7 min on 16 vCPUs (Intel Xeon)."]}}